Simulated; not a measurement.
{"formula": "C6H16N2O10Te2V2", "space_group": "P-1", "property": "Seebeck coefficient against doping and temperature", "of": {"carriers": "electrons"}, "method": {"name": "Boltzmann equation at a constant relaxation time, on r²SCAN's bands with spin–orbit coupling and without rVV10", "program": "The DFT code and BoltzTraP2 26.3.1", "known_error": "In our only tests with gaps over 1 eV in r²SCAN, on three oxides and TiCoSb, whose gaps reach 2.2 eV, it fell short of all 14 measured coefficients, typically by a third. Our checks add no k-points between the lines that a note describes, so a value can occasionally be off by several times what they show, above all where many bands cross near an edge, as in a supercell."}, "notes": ["Each mass is that of one parabolic band with as many electrons and the same conductivity or Seebeck coefficient.", "While one sign of carrier conducts, the coefficient depends on how the relaxation time changes with energy, and not on its length. The second set of values has scattering in proportion to the density of states, which in doped crystals missed measurements by more, nearly always falling short, and sometimes had the wrong sign.", "The highest power factor is sought among the dopings of 10¹⁷ to 10²¹ per cm³ that give the coefficient the carriers' own sign, and leave the Fermi level within 0.5 eV of the gap.", "Doping only moves the Fermi level in the static crystal's bands, which is crude at 10²¹ per cm³. Phonon drag and polarons are left out, and whether the crystal can be so doped or so heated isn't calculated.", "The remaining notes are on the crystal's structure and ground state.", "The gap in r²SCAN+rVV10 is typically 20 to 30% too narrow, by our tests."], "caution": "Some of these results are doubtful; see the notes after them.", "structure": {"cell": {"a": 6.69, "b": 6.973, "c": 8.59, "alpha": 70.92, "beta": 80.55, "gamma": 86.06}, "sites": [["N", "2i", 0.2131, 0.037, 0.4727], ["H", "2i", 0.0387, 0.2821, 0.3457], ["H", "2i", 0.1087, 0.9535, 0.2893], ["H", "2i", 0.1233, 0.3076, 0.5238], ["H", "2i", 0.2481, 0.6037, 0.3697], ["H", "2i", 0.2626, 0.9691, 0.5875], ["H", "2i", 0.3252, 0.6332, 0.5489], ["H", "2i", 0.3443, 0.0983, 0.3878], ["H", "2i", 0.4393, 0.7787, 0.3453], ["V", "2i", 0.1576, 0.2812, 0.935], ["C", "2i", 0.0616, 0.2033, 0.4742], ["C", "2i", 0.1368, 0.8769, 0.417], ["C", "2i", 0.2982, 0.7122, 0.4215], ["O", "2i", 0.0567, 0.7932, 0.9031], ["O", "2i", 0.067, 0.3748, 0.7625], ["O", "2i", 0.3083, 0.0722, 0.9384], ["O", "2i", 0.3054, 0.454, 0.9726], ["O", "2i", 0.4434, 0.8303, 0.7306], ["Te", "2i", 0.3345, 0.7586, 0.9498]], "relaxed_in": "r²SCAN+rVV10", "starting_structure": "a measured one from the Crystallography Open Database"}, "values": {"net_doping_per_cm3": [1e+18, 1e+19, 1e+20, 1e+21], "seebeck_coefficient_microvolt_per_K": {"300 K": [-687, -488, -289, -88], "600 K": [-728, -529, -330, -124], "900 K": [-748, -550, -351, -146]}, "seebeck_coefficient_with_scattering_by_density_of_states_microvolt_per_K": {"300 K": [-695, -496, -296, -87], "600 K": [-724, -526, -326, -113], "900 K": [-737, -539, -339, -130]}, "seebeck_coefficient_by_axis_microvolt_per_K": {"best conducting": {"300 K": [-676, -478, -278, -77], "600 K": [-715, -516, -317, -110], "900 K": [-734, -536, -336, -137]}, "second": {"300 K": [-705, -506, -306, -102], "600 K": [-745, -546, -347, -139], "900 K": [-764, -566, -367, -156]}, "third": {"300 K": [-635, -437, -238, -52], "600 K": [-697, -498, -300, -116], "900 K": [-759, -560, -364, -186]}}, "conductivity_over_relaxation_time_1e18_per_ohm_m_s": {"300 K": [0.0078, 0.078, 0.79, 8.1], "600 K": [0.0076, 0.076, 0.76, 7.2], "900 K": [0.0066, 0.066, 0.65, 5.9]}, "conductivity_over_relaxation_time_by_axis_1e18_per_ohm_m_s": {"best conducting": {"300 K": [0.015, 0.15, 1.5, 14], "600 K": [0.013, 0.13, 1.3, 12], "900 K": [0.011, 0.11, 1.0, 9.1]}, "second": {"300 K": [0.0087, 0.087, 0.89, 11], "600 K": [0.0098, 0.098, 0.98, 10], "900 K": [0.0092, 0.091, 0.91, 8.7]}, "third": {"300 K": [2.1e-05, 0.00021, 0.002, 0.013], "600 K": [1.4e-05, 0.00014, 0.0014, 0.011], "900 K": [1.2e-05, 0.00012, 0.0012, 0.01]}}, "fermi_level_above_the_conduction_band_bottom_eV": {"300 K": [-0.16, -0.1, -0.04, 0.06], "600 K": [-0.35, -0.23, -0.1, 0.05], "900 K": [-0.55, -0.37, -0.19, 0.02]}, "conductivity_mass_in_electron_masses": {"300 K": [3.6, 3.6, 3.6, 3.5], "600 K": [3.7, 3.7, 3.7, 3.9], "900 K": [4.3, 4.3, 4.3, 4.8]}, "seebeck_mass_in_electron_masses": {"300 K": [4.5, 4.5, 4.3, 3.1], "600 K": [3.1, 3.1, 3.0, 2.3], "900 K": [2.4, 2.4, 2.4, 2.0]}, "highest_power_factor_over_relaxation_time_1e10_W_per_m_K2_s": {"300 K": 8.9, "600 K": 13, "900 K": 14}, "doping_at_that_power_factor_per_cm3": {"300 K": 4e+20, "600 K": 5e+20, "900 K": 6e+20}, "seebeck_coefficient_at_that_power_factor_microvolt_per_K": {"300 K": -174, "600 K": -187, "900 K": -192}, "gap_of_these_bands_eV": 3.28}, "ground_state": {"method": "r²SCAN+rVV10", "program": "dft", "energy_above_hull_meV_per_atom": 161, "magnetic_order": "none"}, "notes_on_the_results": {"notes": ["The bands have a gap of 3.28 eV, against a gap of 3.29 eV without spin–orbit coupling.", "Within 0.3 eV of their bottom, the conduction bands have minima at the zone-boundary point k = (0.5, 0, 0.5) (one valley), at the zone-boundary point k = (0.5, 0, 0.5) (one valley, 0.29 eV higher) and at the zone-boundary point k = (0.5, 0.5, 0.5) (one valley, 0.29 eV higher). Here k is in the reciprocal axes of the conventional cell. Valleys with a barrier of under 15 meV between them count as one. Where two bands cross, the interpolation can make the crossing look like a valley.", "The sums count the calculated bands' states within 1.2 eV of the band edges, with BoltzTraP2's limit on the Fermi function's argument (fd._FD_XMAX) set to 60. For the second set, our script finds the mean squared velocity at each energy in bins of 0.005 meV, on up to eight randomly shifted k-meshes.", "BoltzTraP2 interpolated the bands from 603 k-points that symmetry leaves distinct, and misses further points near the edges by about 1 meV. The crystal's lattice planes lie up to 8.0 Å apart, so each k-point near a band edge was put on a line of 16 across the zone, at right angles to those planes. As a check, the sums were repeated with lines of half as many, and with a Fourier series that is smoother from one line to the next, each time with other random shifts. That changes the given tables of Seebeck coefficients and conductivities by 1% or less, with a coefficient's size taken as at least 86 μV/K and at most 500.", "The values without an axis are for grains of all orientations side by side. In so low a symmetry the axes are the conductivity's principal ones, which are found anew at each doping and temperature. It can conduct under 5% as well along the third as it does at best, so the coefficient there is of little use."]}, "run_times": {"this_property": ["r²SCAN single point, 2 runs (38 atoms): 9 s (32 k-points) and 19 s (120 k-points) on 16 vCPUs (AMD EPYC).", "r²SCAN single point with band energies, 2 runs (38 atoms, 32 k-points): 14 s (bands at 45 k-points) and 19 s (bands at 106 k-points) on 16 vCPUs (AMD EPYC).", "r²SCAN+SOC single point with band energies, 3 runs (38 atoms, 32 k-points): from 57 s (bands at 61 k-points) to 2.8 min (bands at 114 k-points) on 16 vCPUs (Intel Xeon), summing to 5.6 min.", "r²SCAN+SOC single point with band energies, 2 runs (38 atoms, 32 k-points, bands at 174 k-points): 81 s to 7.0 min each on 16 vCPUs (Intel Xeon).", "BoltzTraP2, band interpolation and Boltzmann transport, 3 runs (38 atoms, 14 bands): from 13 s (303 irreducible k-points) to 20 s (603 irreducible k-points) on 4 vCPUs (AMD EPYC), summing to 51 s.", "BoltzTraP2, band interpolation and search for valleys (38 atoms, 14 bands, 261 irreducible k-points): 2 s on 4 vCPUs (Intel Xeon).", "Together these used 4.0 vCPU-hours."]}}